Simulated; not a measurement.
{"formula": "Ti4O5", "space_group": "I4/m", "property": "Raman spectrum", "method": {"name": "harmonic modes at Γ, from force constants by displacements in r²SCAN+U", "program": "The DFT code, with our own scripts for the modes and their symmetries", "known_error": "In our tests on 11 magnets with a gap, ten of them with a U, half of 62 measured Raman lines were met within 1.2%, and nine in ten within 3.8%."}, "notes": ["Only a few kinds of bond are examined in naming a mode's motion, so it may also stretch others.", "The magnetic order has less symmetry than the atoms, and the modes are averaged over its domains, so any splitting that it causes is left out.", "Scattering by magnons is left out.", "The remaining notes are on the crystal's structure and ground state.", "r²SCAN+U can choose the wrong magnetic order, or give one to a crystal that really has none.", "A U can give moments to a compound with one d electron that really has none, as it does the metal SrVO₃, and VO₂, whose ions really pair."], "caution": "Some of these results are doubtful; see the notes after them.", "structure": {"cell": {"a": 6.704, "c": 4.228}, "sites": [["Ti", "8h", 0.1054, 0.2852, 0], ["O", "2a", 0, 0, 0], ["O", "8h", 0.187, 0.59, 0]], "relaxed_in": "r²SCAN+U (U = 1.4 eV on Ti)", "starting_structure": "a calculated one from the Materials Project"}, "values": {"lines_allowed_by_symmetry": 10, "strongest_line_cm-1": null, "strongest_line_percent_of_area": null, "strongest_line_efficiency_1e-9_per_cm_per_sr": null, "total_efficiency_1e-9_per_cm_per_sr": null, "lines": [{"frequency_cm-1": 177, "symmetry": "Eg", "kinetic_energy_and_motion": "Ti 86%"}, {"frequency_cm-1": 208, "symmetry": "Bg", "kinetic_energy_and_motion": "Ti 90%"}, {"frequency_cm-1": 282, "symmetry": "Bg", "kinetic_energy_and_motion": "Ti 69%, O 31%"}, {"frequency_cm-1": 286, "symmetry": "Ag", "kinetic_energy_and_motion": "Ti 97%"}, {"frequency_cm-1": 343, "symmetry": "Ag", "kinetic_energy_and_motion": "Ti 95%"}, {"frequency_cm-1": 390, "symmetry": "Bg", "kinetic_energy_and_motion": "O 83%, Ti 17%"}, {"frequency_cm-1": 445, "symmetry": "Bg", "kinetic_energy_and_motion": "O 77%, Ti 23%; stretches Ti–O"}, {"frequency_cm-1": 450, "symmetry": "Ag", "kinetic_energy_and_motion": "O 94%"}, {"frequency_cm-1": 463, "symmetry": "Eg", "kinetic_energy_and_motion": "O 86%; stretches Ti–O"}, {"frequency_cm-1": 487, "symmetry": "Ag", "kinetic_energy_and_motion": "O 98%; stretches Ti–O"}], "optical_modes_by_where_symmetry_allows_them": {"Raman": "4Ag + 4Bg + 2Eg", "infrared": "2Au + 4Eu", "neither Raman nor infrared": "2Bu"}}, "ground_state": {"method": "r²SCAN+U", "program": "dft", "energy_above_hull_meV_per_atom": 10, "magnetic_order": "antiferromagnetic"}, "notes_on_the_results": {"notes": ["In frozen waves, with the same functional and other k-points, the mode nearest to the one at 177 cm⁻¹ lies at 189, so that frequency is doubtful.", "The lines' areas aren't calculated. The DFT code gives a magnet's only in a GGA, and in PBEsol without a U this one has no gap, or almost none.", "A separate calculation of its harmonic spectrum, by frozen waves, found no imaginary mode at its own wavevectors.", "The remaining notes are on the crystal's structure and ground state.", "The lowest calculated mixture of competing phases rests on the fitted energy of Ti, with which that metal's compounds are usually off by 0.1 eV for each of its atoms, and seldom by over 0.3. Alloys and other metal-rich compounds of Ti are left out in r²SCAN+U, and one of them might lower the mixture.", "In its magnetic order, a distortion strains the crystal by up to 1.7% and shifts atoms by up to 0.03 Å, which is averaged out in the structure that is given."]}, "run_times": {"this_property": ["r²SCAN+U finite-difference Γ-point phonons with their ground state (9 atoms, 256 k-points, spin-polarised): 13 min on 16 vCPUs (AMD EPYC).", "PBEsol single point (9 atoms, 96 k-points, spin-polarised): 9 s on 4 vCPUs (AMD EPYC).", "Together these used 3.6 vCPU-hours."]}}